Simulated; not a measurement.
{"formula": "Cr4VTe8", "space_group": "P-3m1", "property": "band gap", "method": {"name": "HSE06, without phonons or spin–orbit coupling", "program": "dft", "known_error": "In our tests HSE06 left no gap in two magnets that are measured to have one of about 1 eV or more."}, "notes": ["The calculation keeps the crystal's symmetry, so it could miss a gap that needs orbitals or charges to order, or atoms to pair.", "The remaining notes are on the crystal's structure and ground state.", "r²SCAN+rVV10 can give a metal moments that are too large, or that the real one lacks, and can choose the wrong order."], "values": {"band_gap_eV": 0.0}, "structure": {"cell": {"a": 7.85, "c": 6.16}, "sites": [["Cr", "1a", 0, 0, 0], ["Cr", "3f", 0.5, 0, 0.5], ["V", "1b", 0, 0, 0.5], ["Te", "2d", "1/3", "2/3", 0.2579], ["Te", "6i", 0.1682, 0.8318, 0.7505]], "relaxed_in": "r²SCAN+rVV10", "starting_structure": "a calculated one, made by putting other elements into a structure from the Materials Project or the Crystallography Open Database and relaxing it with the learned potential PET-OMat"}, "ground_state": {"method": "r²SCAN+rVV10", "program": "dft", "energy_above_hull_meV_per_atom": 36, "band_gap_eV": 0.0, "band_gap_with_spin_orbit_eV": 0.0, "magnetic_order": "ferromagnetic"}, "notes_on_the_results": {"notes": ["Neither spin has a gap at the Fermi level in HSE06."]}, "run_times": {"this_property": ["HSE06 single point with band energies (13 atoms, 60 k-points, bands at 11 k-points, spin-polarised): 2.7 min on 16 vCPUs (AMD EPYC).", "HSE06 single point with band energies (13 atoms, 60 k-points, bands at 11 k-points, spin-polarised): 97 s on 32 vCPUs (AMD EPYC).", "PBEsol+U single point, 6 runs (13 atoms, 9 k-points, spin-polarised): 9 to 15 s each on 4 vCPUs (AMD EPYC), summing to 78 s.", "PBEsol+U search for the lowest filling of the orbitals (13 atoms, 9 k-points, spin-polarised, light settings): 2.4 min on 4 vCPUs (AMD EPYC).", "Together these used 1.8 vCPU-hours."]}}